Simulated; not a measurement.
{"molecule": "MoMeF", "what": "The cross section and rate for the ionisation of fluoro(methyl)molybdenum by electrons, with its polarisability, in the gas", "formula": "CH3FMo", "ligands": {"Me": "methyl"}, "about": "Each species is calculated as one molecule in vacuum, in its lowest form found. Molecules are chosen to fill series, and some have never been made.", "series": ["The ions of MMeF, in the gas", "The ions of MoFX, in the gas", "The ions of MoMeX, in the gas", "The ions of MoMe₂₋ₙFₙ, in the gas", "The ions of MoMeFₙ, in the gas"], "method": {"structure": "The lowest form found of the neutral, a quintet, from starts that the learned potential OrbMol-v2 proposed. It was relaxed in ωB97X-D3(BJ), in PySCF.", "cross_section": "The binary-encounter-Bethe (BEB) model of Kim and Rudd (Phys. Rev. A 50, 3954), a formula with no fitted constant, on the binding and kinetic energies of Hartree–Fock orbitals from PySCF 2.15.1. Those are in def2-TZVP. The level with the largest share (93%) of the orbital that ωB97X-D3(BJ)'s ion lacks is moved to ωB97M-V's vertical ionisation energy, as is any that lies above that, and the others keep Hartree–Fock's energies, which are often too deep. The rates depend strongly on those levels, so they're rougher than the peak. It's the total over all the ions that a collision gives, but leaves out excitation followed by autoionisation. Orbitals of like energies are listed together. Atoms beyond Ne have that basis uncontracted, and SBKJC core potentials, after Huo and Kim (Chem. Phys. Lett. 319, 576). Ionisation from those cores is left out.", "on_G₀W₀'s_levels": "The same sum, on ωB97X-D3(BJ)'s orbitals in that basis, with their binding energies from PySCF's G₀W₀ (density-fitted, by analytic continuation), and with no level moved. Each estimates a band of the photoelectron spectrum, without spin–orbit coupling, though beyond about 20 eV a real band often breaks up into satellites. Levels that DFT puts deeper than 40 eV only keep DFT's energies, and are marked so. A level's make-up is Löwdin's, in the free atoms' orbitals. Each spin has levels of its own, which only roughly stand for the ion's multiplets.", "dipole_and_polarisability": "ωB97M-V without its VV10 term, in PySCF, with all electrons in x2c-TZVPPall and diffuse functions. The polarisability is the electronic part alone, from the dipole in small static fields."}, "checks_against_measurements": ["On 1 measured peak cross section of a transition metal's compound, BEB on Hartree–Fock's levels is off by 0.30 Å² (2.0%), but that is too few to judge. BEB on G₀W₀'s levels is off by 9.7%.", "The rates, and the cross sections away from the peak, aren't checked.", "On 23 measured first photoelectron bands of transition metals' compounds (mostly closed shells), G₀W₀ is off by a mean of 0.25 eV (2.6%) and at most 0.7 eV, which passes the limit of 5% that was set beforehand. Their deeper levels aren't checked.", "On 16 measured polarisabilities (of hydrides, halides, three metallocenes and OsO4), ωB97M-V is off by a mean of 0.31 Å³ (3.6%), which passes the limit of 6% that was set beforehand, as do its trends. It had no case like this one, so this counts as unchecked."], "vertical_ionisation_energy_eV": {"ωB97M-V": 8.04, "PBE0-D3(BJ)": 8.16, "r²SCAN-D4": 8.26, "B2GP-PLYP-D3(BJ)": 8.13, "CCSD(T)": 8.21}, "Hartree–Fock_orbitals_[binding_eV,kinetic_eV,electrons]": [[8.8, 28.6, 1, "moved to the ionisation energy"], [10.6, 61.8, 1], [11.0, 53.7, 2], [11.1, 34.0, 1], [11.5, 44.1, 1], [14.8, 26.6, 2], [14.8, 29.7, 1], [15.1, 27.6, 1], [15.6, 78.8, 2], [16.1, 77.4, 1], [16.5, 77.0, 3], [24.8, 33.4, 2], [40.0, 105.7, 2], [46.1, 51.4, 1], [47.0, 50.9, 1], [48.1, 51.5, 1], [53.6, 49.6, 3], [79.1, 33.1, 1], [84.1, 32.4, 1], [304.6, 435.9, 2], [713.2, 1013.4, 2]], "BEB_cross_section_Å²": {"10 eV": 0.238, "12 eV": 0.656, "15 eV": 1.56, "20 eV": 3.51, "30 eV": 6.19, "50 eV": 8.35, "70 eV": 8.92, "100 eV": 8.84, "200 eV": 7.27, "500 eV": 4.42, "1000 eV": 2.72}, "its_peak": {"eV": 80, "Å²": 8.97}, "BEB_rate_coefficient_for_Maxwellian_electrons_m³_per_s": {"kT = 2 eV": {"value": 3.6e-16, "with_the_methods'_highest_and_lowest_ionisation_energies": [3.3e-16, 3.6e-16]}, "kT = 3 eV": {"value": 2.4e-15, "with_the_methods'_highest_and_lowest_ionisation_energies": [2.2e-15, 2.4e-15]}, "kT = 5 eV": {"value": 1.3e-14, "with_the_methods'_highest_and_lowest_ionisation_energies": [1.3e-14, 1.3e-14]}, "kT = 10 eV": {"value": 6.4e-14, "with_the_methods'_highest_and_lowest_ionisation_energies": [6.3e-14, 6.4e-14]}}, "on_G₀W₀'s_levels": {"G₀W₀_levels_[binding_eV,kinetic_eV,electrons,make-up]": [[8.3, 32.7, 1, "44% Mo 4d, 41% Mo 5s"], [8.5, 61.7, 1, "81% Mo 4d"], [9.1, 53.6, 2, "91% Mo 4d"], [10.3, 36.2, 1, "67% C 2p"], [10.7, 40.2, 1, "54% C 2p, 32% Mo 4d"], [13.6, 78.0, 1, "90% F 2p"], [13.7, 65.7, 1, "68% F 2p"], [14.0, 27.3, 1, "57% C 2p, 35% H 1s"], [14.0, 45.1, 2, "38% C 2p, 32% F 2p"], [14.0, 51.2, 1, "42% F 2p, 31% C 2p"], [14.2, 70.2, 1, "72% F 2p"], [14.4, 59.3, 1, "55% F 2p"], [14.7, 69.4, 2, "66% F 2p"], [21.8, 34.2, 2, "52% C 2s, 41% H 1s"], [34.4, 107.9, 2, "92% F 2s"], [43.2, 50.7, 2, "100% Mo 4p", "DFT's"], [44.2, 50.2, 1, "95% Mo 4p", "DFT's"], [46.5, 50.0, 3, "98% Mo 4p", "DFT's"], [70.9, 33.2, 1, "98% Mo 4s", "DFT's"], [73.3, 33.0, 1, "98% Mo 4s", "DFT's"], [278.9, 435.5, 2, "99% C 1s", "DFT's"], [672.3, 1012.9, 2, "100% F 1s", "DFT's"]], "BEB_cross_section_Å²": {"10 eV": 0.39, "12 eV": 1.13, "15 eV": 2.36, "20 eV": 4.67, "30 eV": 7.62, "50 eV": 9.92, "70 eV": 10.5, "100 eV": 10.3, "200 eV": 8.41, "500 eV": 5.07, "1000 eV": 3.11}, "its_peak": {"eV": 77, "Å²": 10.5}, "BEB_rate_coefficient_for_Maxwellian_electrons_m³_per_s": {"kT = 2 eV": 5.5e-16, "kT = 3 eV": 3.5e-15, "kT = 5 eV": 1.8e-14, "kT = 10 eV": 8.2e-14}, "agreement": "Its first level, at 8.26 eV, is 2% above ωB97M-V's vertical ionisation energy without its spin–orbit shift. Its peak is 17% above that on Hartree–Fock's levels, and its rate at kT = 3 eV is 46% above theirs."}, "in_ωB97M-V": {"dipole_moment_D": 2.62, "mean_polarisability_Å³": 9.39}, "atoms_in_ωB97X-D3(BJ)_Å": "Mo 0.000 0.000 0.000; C 0.254 -0.839 1.903; H 0.440 -1.917 1.909; H 1.000 -0.342 2.530; H -0.738 -0.668 2.363; F 1.349 0.028 -1.315", "run_times": ["ωB97X-D3(BJ) relaxations of a neutral species, with its vibrations, and its single points in four functionals and with spin–orbit coupling, and its ions at that structure, its Hartree–Fock orbitals and its dipole in small fields, in PySCF (6 atoms): 828 s on 4 vCPUs (AMD EPYC).", "ωB97X-D3(BJ) single points of a neutral and its cation, with the neutral's Hartree–Fock orbitals and G0W0 levels, in PySCF (6 atoms): 31 s on 4 vCPUs (Intel Xeon)."]}